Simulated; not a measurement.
{"formula": "MgSiAsP", "space_group": "I2_12_12_1", "property": "point defect", "of": {"defect": "Al on Mg's site"}, "method": {"name": "HSE06 supercell at one k-point, with the atoms held where r²SCAN left them after a search in PBEsol, and corrected for its size", "program": "VASP 6.6.1, with our DFT code for the band gap and the permittivities, and pydefect 0.10.1 for the correction"}, "notes": ["Charges from +1 to −1 were calculated, in a supercell of 48 atoms whose images lie 10.6 Å apart. There, at one mean-value k-point, away from Γ, VASP relaxed eleven defect structures with PBEsol, and then, with r²SCAN, the best at each charge that the defect held. A relaxation stops, often at its first step in the second functional, once it is predicted to gain under 4 meV more in the first or 8 meV in the second, and that gain is counted. One that runs out of steps may have up to 50 meV left. The size correction (after Kumagai and Oba) uses a static permittivity of 10.3 to 10.7 by axis.", "Only the nearest neighbours are listed, so longer bonds may be left out.", "A shallow level's depth isn't the hybrid's own, since the model takes its mass and permittivity from the study in r²SCAN.", "The remaining notes are on the crystal's structure and ground state.", "The gap in r²SCAN is typically 20 to 30% too narrow, by our tests."], "structure": {"cell": {"a": 5.78, "b": 5.853, "c": 10.44}, "sites": [["Mg", "4c", 0, 0.25, 0.1172], ["Si", "4c", 0, 0.25, 0.621], ["As", "4a", 0.2838, 0, 0.25], ["P", "4b", 0.25, 0.5452, 0]], "relaxed_in": "r²SCAN", "starting_structure": "a calculated one, made by putting other elements into a structure from the Materials Project or the Crystallography Open Database and relaxing it with the learned potential PET-OMat"}, "values": {"host_band_gap_eV": 1.89, "stable_charges": [1, 0], "transition_levels": [{"charges": "+1/0", "above_valence_band_eV": 1.85, "below_conduction_band_eV": 0.04, "kind": "shallow donor"}]}, "ground_state": {"method": "r²SCAN", "program": "our DFT code", "energy_above_hull_meV_per_atom": 5, "magnetic_order": "none"}, "notes_on_the_results": {"notes": ["VASP then ran HSE06 on two of the defect's structures and on the perfect cell, with the atoms held. Those are the states that were stable in r²SCAN or might become so, and the hybrid hasn't tested any other charge. The valence-band top is the perfect cell's highest level, moved by r²SCAN's step from its k-point to the true top, and the gap of 1.9 eV is HSE06's by our DFT code.", "As the Fermi level rises through the gap, the defect's charge goes from +1 to 0. (+1/0) is shallow: no deeper state of its electron was found, and a hydrogen-like model with a calculated band mass of 0.35 free-electron masses binds it by roughly 0.044 eV. No negative state was found to be stable in the gap.", "Counting from the valence-band top, the study from r²SCAN's energies, in the same gap, has (+1/0) shallow, about 0.044 eV from the conduction-band bottom by a hydrogen-like model.", "At a charge of +1, it has 2 P at 2.46 Å and 2 As at 2.50 Å, where Mg had 2 P at 2.56 Å and 2 As at 2.60 Å.", "At a charge of −1 the extra electrons spread widely from each of the search's usual starting structures that settled in PBEsol, whose conduction band lies too low. So four distorted starting structures were relaxed again at a k-point where that band lies 0.33 eV higher. The lowest structure that kept those electrons localised was relaxed in r²SCAN at the usual k-point, and kept them there too."], "on_the_method": {"known_error": "Twenty donors' levels were 0.13 eV from measured ones on average, but the eight deeper than 0.1 eV were 0.3 off and the worst 1.2."}}, "run_times": {"this_property": ["Our DFT code, r²SCAN single point (8 atoms, 72 k-points): 10 s on 4 vCPUs (AMD EPYC).", "Our DFT code, HSE06 single point with band energies (8 atoms, 4×4×4 k-mesh, bands at 3 k-points): 42 s on 16 vCPUs (AMD EPYC).", "Our DFT code, r²SCAN single point with band energies (8 atoms, 5×5×5 k-mesh, bands at 4 k-points): 11 s on 4 vCPUs (AMD EPYC).", "Our DFT code, r²SCAN DFPT Γ-point phonons, permittivity and Born charges with their ground state (8 atoms, 96 k-points, further k-points of its own for the field's response): 31 s on 16 vCPUs (AMD EPYC).", "pydefect, finite-size charge corrections, 12 runs: 1 to 3 s each on 4 vCPUs (AMD EPYC), summing to 25 s.", "Its runs, timed or not, include those on the perfect crystal, and the semilocal search for the defect's structures."]}}